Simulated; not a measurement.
{"formula": "C32H34N4O10", "space_group": "P-1", "property": "effective masses", "method": {"name": "r²SCAN+rVV10 without spin–orbit coupling or phonons, as the bare bands' conductivity masses, averaged over each edge's carriers at 300 K", "program": "The DFT code and BoltzTraP2 26.3.1"}, "notes": ["A carrier's mass is the harmonic mean over directions.", "The distance to the next band is the least at one k-point, among the states within 0.1 eV of the edge.", "A density-of-states mass gives the effective density of states at 300 K, and can lie under the conductivity mass where a band isn't parabolic.", "Values are capped at 50 mₑ. A heavier mass is only rough, and the interpolation's noise can make it far too light.", "Coordinates of k are in the reciprocal axes of the conventional cell."], "caution": "Some of these results are doubtful; see the notes after them.", "values": {"electron_mass_mₑ": 12, "electron_masses_by_direction_mₑ": {"at 2° from a": 4.4, "at 9° from the normal to the ac plane": "over 50", "normal to the ab plane": "over 50"}, "electron_density_of_states_mass_mₑ": 7.7, "effective_density_of_conduction_states_at_300_K_per_cm3": 5.4e+20, "conduction_bottom_at": "zone-boundary point k = (0.5, 0.5, 0)", "distance_to_the_next_conduction_band_eV": 1.28, "hole_mass_mₑ": 22, "hole_masses_by_direction_mₑ": {"at 3° from b": 10, "at 23° from the normal to the bc plane": 39, "at 3° from [10−1]": "over 50"}, "hole_density_of_states_mass_mₑ": 13, "effective_density_of_valence_states_at_300_K_per_cm3": 1.1e+21, "valence_top_at": "Γ", "distance_to_the_next_valence_band_eV": 0.0}, "structure": {"cell": {"a": 6.19, "b": 8.468, "c": 14.82, "alpha": 81.41, "beta": 89.58, "gamma": 69.43}, "sites": [["C", "2i", 0.0177, 0.0457, 0.1023], ["C", "2i", 0.0877, 0.6816, 0.9981], ["C", "2i", 0.2131, 0.708, 0.7292], ["C", "2i", 0.2146, 0.5558, 0.7802], ["C", "2i", 0.2615, 0.5931, 0.5168], ["C", "2i", 0.2903, 0.3068, 0.6155], ["C", "2i", 0.33, 0.8413, 0.4091], ["C", "2i", 0.3828, 0.5772, 0.2469], ["C", "2i", 0.3835, 0.4232, 0.2954], ["C", "2i", 0.3766, 0.4237, 0.5543], ["C", "2i", 0.3878, 0.7932, 0.9371], ["C", "2i", 0.3934, 0.6661, 0.4614], ["C", "2i", 0.4173, 0.8819, 0.6341], ["C", "2i", 0.4145, 0.72, 0.6907], ["C", "2i", 0.415, 0.4113, 0.7926], ["C", "2i", 0.4596, 0.0028, 0.6931], ["H", "2i", 0.0518, 0.0473, 0.8611], ["H", "2i", 0.0992, 0.2834, 0.0034], ["H", "2i", 0.0745, 0.7075, 0.2767], ["H", "2i", 0.0535, 0.8174, 0.7174], ["H", "2i", 0.0576, 0.545, 0.8089], ["H", "2i", 0.084, 0.663, 0.5302], ["H", "2i", 0.1531, 0.6632, 0.0687], ["H", "2i", 0.1671, 0.5625, 0.9706], ["H", "2i", 0.2256, 0.4187, 0.3262], ["H", "2i", 0.2533, 0.9484, 0.595], ["H", "2i", 0.319, 0.0452, 0.7388], ["H", "2i", 0.3795, 0.0585, 0.2652], ["H", "2i", 0.4075, 0.91, 0.9029], ["H", "2i", 0.436, 0.8286, 0.1512], ["H", "2i", 0.4708, 0.7631, 1.0053], ["H", "2i", 0.4442, 0.1484, 0.414], ["H", "2i", 0.4724, 0.6893, 0.8983], ["O", "2i", 0.0936, 0.3355, 0.6402], ["O", "2i", 0.1507, 0.9614, 0.4058], ["O", "2i", 0.1956, 0.7236, 0.2374], ["O", "2i", 0.2274, 0.0197, 0.1044], ["O", "2i", 0.4087, 0.2625, 0.8384], ["N", "2i", 0.1448, 0.8171, 0.9438], ["N", "2i", 0.4731, 0.1547, 0.6371]], "relaxed_in": "r²SCAN+rVV10", "starting_structure": "a measured one from the Crystallography Open Database"}, "ground_state": {"method": "r²SCAN+rVV10", "program": "dft", "energy_above_hull_meV_per_atom": 179, "magnetic_order": "none"}, "notes_on_the_results": {"notes": ["Electrons, whose edge lies at the zone-boundary point k = (0.5, 0.5, 0): 4.41 mₑ at 2° from a, 58 at 9° from the normal to the ac plane and 12000 normal to the ab plane, with a harmonic mean of 12.3. Their density-of-states mass, with all bands and valleys, is 7.70 mₑ. At the edge's own wavevector, the next band lies 1.43 eV higher. Among the states within 0.1 eV of the edge, that vertical distance falls to about 1.28 eV.", "Holes, whose edge lies at Γ: 10.2 mₑ at 3° from b, 38.8 at 23° from the normal to the bc plane and 70 at 3° from [10−1], with a harmonic mean of 21.8. Their density-of-states mass, with all bands and valleys, is 12.7 mₑ. At the edge's own wavevector, the next band lies 0.02 eV lower. Among the states within 0.1 eV of the edge, that vertical distance falls to zero.", "The gap of these bands, 1.05 eV, is well under HSE06's with spin–orbit coupling, 1.78, so their edges may be other states than the real ones, or have other shapes.", "The remaining notes are on the crystal's structure and ground state.", "Its volume ends 8% smaller than in the measured structure from which it began. The calculation leaves out thermal and zero-point expansion.", "In our tests on crystals of molecules, so narrow a gap in r²SCAN+rVV10 was typically 25 to 40% narrower than HSE06's, which may itself be too narrow."], "on_the_method": {"known_error": "We have no test on crystals of molecules or on bands as narrow as its electrons' and holes', whose masses depend strongly on the functional, and whose real carriers often hop as small polarons."}}, "run_times": {"this_property": ["r²SCAN+rVV10 single point with band energies, 5 runs (80 atoms, 18 k-points): from 10 s (bands at 1 k-point) to 4.2 min (bands at 320 k-points) on 16 vCPUs, summing to 11 min.", "BoltzTraP2, band interpolation and Boltzmann transport (80 atoms, 3 bands, 202 irreducible k-points): 3 s on 4 vCPUs (AMD EPYC).", "Together these used 2.9 vCPU-hours."]}}